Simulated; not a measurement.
{"property": "capture of carriers at a defect's level", "host": "wurtzite AlN", "formula": "AlN", "space_group": "P6_3mc", "defect": "Ca on a site of Al next to a vacancy of Al", "symbol": "Ca_Al–v_Al", "level": "(+1/0)", "series": ["Capture at the levels of Ca_Al–v_Al in wurtzite AlN", "Capture at the (+1/0) level of Ca_Al in wurtzite AlN, alone and with a neighbouring defect", "Capture at the (+1/0) level of v_Al in wurtzite AlN, alone and with a neighbouring defect"], "method": "Every value is calculated by DFT, and not measured, in our plane-wave PAW DFT code. Each is under its method's name: the screened hybrid HSE06; DD-r²SCAN, which is r²SCAN with a share of 1/ε∞ = 0.236 of unscreened exact exchange; the middle-range hybrid HISS; or plain r²SCAN, whose gap is too narrow. The cell has 160 sites, on r²SCAN's lattice, with one mean-value k-point and smooth cutoffs centred on 480 eV (HSE06 and HISS) and 510 eV (DD-r²SCAN and r²SCAN). Each charge's start came from a search of many sites, shapes and spins in r²SCAN and HSE06, on an earlier build. HSE06 relaxed those starts. To find two states that a downhill path joins, one charge's structure is then given the other charge and relaxed. Each method relaxed both states at those spins, and followed each along the line through the minima, with closed shells kept unpolarised. Lower electronic states were searched for at both minima's structures, and not at the other points. The points take a looser SCF tolerance than the default, which moved a test's energy by under 0.2 meV. Where the carrier leaves its orbital on the defect, the difference of the two curves is extended as a straight line. Levels have Kumagai and Oba's correction (Phys. Rev. B 89, 195205), and count from that method's own band edges. The ions beyond the cell are added, as a second vibration that a point charge displaces, to the relaxation energies, Huang–Rhys factors, light, barriers and cross-sections. Cross-sections follow Alkauskas, Yan and Van de Walle (Phys. Rev. B 90, 075202), on each method's anharmonic curves. All take HSE06's electron–phonon coupling with the bands within 26 meV of the edge, uncorrected for the cell's charge, and a point charge's Sommerfeld factor at HSE06's harmonic mean mass. That analysis is by our own code. There is no spin–orbit coupling, dispersion term, vibrational entropy or narrowing of the gap by vibrations.", "lab_check": {"result": "This kind missed most of the marks that were set before it was compared with measurements. Only its levels passed. The figures are HSE06's, mostly for Si, Ge and GaN, and no gate oxide or silicon nitride was checked.", "levels": "Passed in HSE06 and DD-r²SCAN, and missed in the other two. 55 of 57 were found, and missed by 0.13 eV on average (10% of the gap), and by up to 0.67. DD-r²SCAN's missed by 0.13, HISS's by 0.18 and r²SCAN's by 0.28. Differences within a host missed by 0.14 eV, which is 90% of their mean size, though those over 0.2 eV had the right sign in 93% of pairs. The only three in oxides (Ga₂O₃ and ZnO) were all about 0.4 eV too shallow (34 to 71% of their depth). HSE06's gaps of GaN and AlN are 8% too narrow, and the other hybrids' 5 to 16% too wide. Oxides' gaps may be further off.", "relaxation_energies": "Missed. 20 were too large by 0.17 eV on average (53% of the measured mean), as an offset and not a factor, and the other hybrids' were larger still. In GaN about 0.07 eV of that comes from how the measured ones are defined. Changes within a host were good to 28%, and those over 0.1 eV had the right sign in 96% of pairs. Ten phonon energies were 37% too low, largely as they leave out the ions beyond the cell.", "light": "Missed. All 16 energies were too low, by 0.45 eV on average (17%; DD-r²SCAN's missed by 12% and HISS's by 11%) and by up to 1.3 in ZnO, though changes over 0.2 eV within a host all had the right sign. Ten widths in GaN were within 11% on average, but their order was unreliable.", "cross_sections": "Missed badly. 30 of 44 got a value. The 16 that release under three times their relaxation energy were off by a median factor of 10, and by up to 10⁵. The other 14 were off by a median factor of about 6,000, and by up to 10¹⁰ or more, nearly all too low, as were all 7 at attractive centres.", "barriers": "Missed. The cross-sections' own had a value for only 11, which missed by 0.02 eV on average, or as much as their size. Of the 16 classical barriers on the curves, 8 were under 0.1 eV, and the rest were 0.12 to 2.3 eV. So a high barrier or a small cross-section here doesn't show that the real capture is slow."}, "known_error": "A random sample, of 69 levels of 25 defects, was repeated in HSE06 in a cell about twice as large, at one k-point. In gaps over 2 eV the levels moved by 0.3% of the gap on average, the relaxation energies by 1.5% of their mean and the barriers by 5% of theirs. In narrower gaps those were 1.3%, 7% and 27%, the last mostly in a few cases. Cross-sections typically moved under twofold, but at worst by over 10⁵ (in Ge). By the later, fuller set of those repeats, about one in nine distances between the minima, and one in seven Huang–Rhys factors, moved by 10% or more. Searching 26 crossings in all coordinates changed their barriers by about 20% of their mean, and lowered 5 by over 0.1 eV. In a small cell, VASP's HSE06 repeated 172 sums of the two relaxation energies to 0.3% of their mean in the wider gaps, and to 0.5% in the narrower. In one more it ended in another electronic state, and was 55% higher. A barrier that rests on an extended curve is rough. Searching 61 defects again, with three times the random moves, found a lower state at 7 of their 183 stable charges (4%).", "definitions": "Q is the mass-weighted distance along the straight line from the higher charge's minimum (x = 0) to the lower's (x = 1). A charge's relaxation energy is its energy at the other's structure above its own minimum. Its phonon energy is from the cell's curvature along Q about that minimum, and its Huang–Rhys factor counts the phonons in its relaxation. A barrier on the curves is the least classical energy at which the two states meet, with the carrier at its band's edge. Tunnelling or a crossing off the line can make a real activation energy far lower, and a repulsive centre's field adds to it. Marcus's is (released − λ)²/4λ, for the mean relaxation energy λ, where the two are within twofold. A capture is inverted if it releases more than the final charge's relaxation energy. Light's energies are vertical ones, between the level and that band's edge. They're given where they lie in the gap and both charges keep the carrier on the defect, and don't show that it glows. A width is at half height, for a Gaussian. It takes one vibration along the line for all those in the cell, and so is narrower than they would give wherever soft and stiff ones both take part. A cross-section is for direct capture by many phonons alone, into one final structure, and is the coefficient over √(3kT/m), with the density-of-states mass. It leaves out capture through excited or hydrogen-like states, other vibrations, Auger capture and light, so a real one can be far larger. The carrier is taken to be in its band, though many oxides trap holes by themselves. A host's atom between the sites, with an empty site beside it, has sometimes just swung aside by about 1 Å, with its bonds whole. A small v is a vacancy.", "notes_with_values_in_HSE06_unless_they_name_another_method": ["Some of these results are doubtful; see the notes after them."], "band_gap_eV": {"HSE06": 5.59, "DD-r²SCAN": 6.65, "HISS": 6.62, "r²SCAN": 4.91}, "level_above_valence_band_eV": {"HSE06": 1.37, "DD-r²SCAN": 1.94, "HISS": 1.88, "r²SCAN": 0.91}, "distance_between_the_minima_u½Å": {"HSE06": 1.45, "DD-r²SCAN": 1.48, "HISS": 1.48, "r²SCAN": 1.17}, "longest_move_of_an_atom_Å": {"HSE06": 0.12, "DD-r²SCAN": 0.12, "HISS": 0.12, "r²SCAN": 0.11}, "part_of_each_relaxation_energy_from_ions_beyond_the_cell_eV": 0.2, "states": [{"charge": 1, "net_spin_μB": 1, "structure_in_HSE06": "One N lies between the sites, with 1 N at 1.25 Å, 2 Al at 2.09 to 2.10 Å and 1 Ca at 2.50 Å. One N lies between the sites, with 1 N at 1.25 Å and 2 Al at 2.03 to 2.04 Å. One Ca lies 0.45 Å from a 4-fold site of Al, with 5 N at 2.21 to 2.94 Å. A 4-fold site of N is empty, 1.06 Å from the N, 2.24 Å from the N and 1.45 Å from the Ca. A 4-fold site of Al is empty, 1.68 Å from the N, 1.69 Å from the N and 2.69 Å from the Ca. A 4-fold site of N is empty, 2.23 Å from the N, 1.05 Å from the N and 4.33 Å from the Ca.", "relaxation_energy_eV": {"HSE06": 0.65, "DD-r²SCAN": 0.78, "HISS": 0.89, "r²SCAN": 0.53}, "phonon_energy_meV": {"HSE06": 47, "DD-r²SCAN": 50, "HISS": 52, "r²SCAN": 45}, "Huang_Rhys_factor": {"HSE06": 11.0, "DD-r²SCAN": 13.0, "HISS": 15.0, "r²SCAN": 9.0}}, {"charge": 0, "net_spin_μB": 0, "structure_in_HSE06": "One N lies between the sites, with 1 N at 1.25 Å, 2 Al at 2.08 to 2.09 Å and 1 Ca at 2.48 Å. One N lies between the sites, with 1 N at 1.25 Å and 2 Al at 2.02 to 2.03 Å. One Ca lies 0.52 Å from a 4-fold site of Al, with 4 N at 2.20 to 2.48 Å. A 4-fold site of N is empty, 1.07 Å from the N, 2.25 Å from the N and 1.43 Å from the Ca. A 4-fold site of Al is empty, 1.70 Å from the N, 1.70 Å from the N and 2.60 Å from the Ca. A 4-fold site of N is empty, 2.23 Å from the N, 1.05 Å from the N and 4.26 Å from the Ca.", "relaxation_energy_eV": {"HSE06": 0.82, "DD-r²SCAN": 0.9, "HISS": 0.94, "r²SCAN": 0.59}, "phonon_energy_meV": {"HSE06": 51, "DD-r²SCAN": 53, "HISS": 54, "r²SCAN": 49}, "Huang_Rhys_factor": {"HSE06": 14.0, "DD-r²SCAN": 15.0, "HISS": 15.0, "r²SCAN": 9.6}}], "electron_capture": {"reaction": "Ca_Al–v_Al(+1) + e⁻ → Ca_Al–v_Al(0)", "centre": "attractive", "energy_released_eV": {"HSE06": 4.22, "DD-r²SCAN": 4.71, "HISS": 4.73, "r²SCAN": 4.0}, "barrier_rests_on_an_extended_curve_in": "HSE06, DD-r²SCAN and r²SCAN", "barrier_on_the_curves_eV": {"HSE06": "over 2.5", "DD-r²SCAN": "over 2.5", "HISS": "over 2.5", "r²SCAN": "over 2.5"}, "Marcus's_barrier_eV": {"HSE06": "over 2.5", "DD-r²SCAN": "over 2.5", "HISS": "over 2.5", "r²SCAN": "over 2.5"}, "emitted_light_eV": {"HSE06": 3.4, "DD-r²SCAN": 3.82, "HISS": 3.79, "r²SCAN": 3.41}, "its_width_at_0_K_eV": {"HSE06": 0.55, "DD-r²SCAN": 0.57, "HISS": 0.58, "r²SCAN": 0.48}, "absorbed_light_that_frees_the_carrier_eV": {"HSE06": 4.87, "DD-r²SCAN": 5.49, "HISS": 5.62, "r²SCAN": 4.52}, "doubts_on_the_cross_section": "In HSE06 the capture releases over three times its relaxation energy, where one vibration gives far too little, and other routes usually take over. An attractive centre often captures much faster through its hydrogen-like states.", "direct_multiphonon_cross_section_at_300_K_cm²": {"HSE06": "under 1e-24", "DD-r²SCAN": "under 1e-24", "HISS": "under 1e-24", "r²SCAN": "under 1e-24"}, "in_HSE06": {"coupling_eV_per_u½Å": 0.0043, "coupling_taken_at": "Ca_Al–v_Al(0)", "Sommerfeld_factor_at_300_K": 11.0}}, "hole_capture": {"reaction": "Ca_Al–v_Al(0) + h⁺ → Ca_Al–v_Al(+1)", "centre": "neutral", "energy_released_eV": {"HSE06": 1.37, "DD-r²SCAN": 1.94, "HISS": 1.88, "r²SCAN": 0.91}, "barrier_rests_on_an_extended_curve_in": "HISS", "barrier_on_the_curves_eV": {"DD-r²SCAN": "not found, as the level stops moving", "r²SCAN": 0.09}, "Marcus's_barrier_eV": {"HSE06": 0.14, "DD-r²SCAN": 0.36, "HISS": 0.26, "r²SCAN": 0.06}, "emitted_light_eV": {"HSE06": 0.73, "DD-r²SCAN": 1.15, "HISS": 1.0, "r²SCAN": 0.38}, "its_width_at_0_K_eV": {"HSE06": 0.43, "DD-r²SCAN": 0.44, "HISS": 0.52}, "absorbed_light_that_frees_the_carrier_eV": {"HSE06": 2.2, "DD-r²SCAN": 2.83, "HISS": 2.83, "r²SCAN": 1.5}, "direct_multiphonon_cross_section_at_300_K_cm²": {"HSE06": 1.6e-19, "HISS": 5.7e-20, "r²SCAN": 4.6e-18}, "its_range_among_the_hybrids_in_decades": 0.4, "in_HSE06": {"coupling_eV_per_u½Å": 0.002, "coupling_taken_at": "Ca_Al–v_Al(+1)", "Sommerfeld_factor_at_300_K": 1.0, "coefficient_at_300_K_cm³_per_s": 1.5e-12, "cross_section_cm²": {"150 K": 1.8e-19, "450 K": 1.8e-19}, "its_activation_energy_near_300_K_eV": 0.0}}, "agreement_between_methods": {"the_level_lies": {"in the gap's lower half": "HSE06, DD-r²SCAN, HISS and r²SCAN"}, "the_lower_barrier_on_the_curves_is": {"the hole's": "HSE06, HISS and r²SCAN"}, "the_electron's_capture_is": {"inverted": "HSE06, DD-r²SCAN, HISS and r²SCAN"}, "the_hole's_capture_is": {"inverted": "HSE06, DD-r²SCAN, HISS and r²SCAN"}, "range_of_λ_among_the_hybrids_as_percent_of_its_mean": 22}, "atoms_in_HSE06": {"orbital_that_takes_the_carrier": "By Löwdin's projections at x = 0.5 and one k-point, which can make like atoms differ, it has 63% on N4 (mostly p) and 14% on N3 (mostly p), and 7% on the half of the atoms that is furthest from the defect.", "bonds_and_near_distances_that_change_most_Å_from_+1_to_0": ["N1–N4 3.359 → 3.269", "Al8–N4 1.904 → 1.815", "N2–N4 3.371 → 3.285", "Al6–N4 1.898 → 1.823", "N7–Ca1 2.283 → 2.349", "Al7–N4 1.877 → 1.813", "N1–N3 3.243 → 3.305", "N8–Al8 1.868 → 1.913", "Al6–N9 1.883 → 1.923"], "shortest_distances_between_a_vacancy's_neighbours_Å": ["N–N 1.25 → 1.25 (3.11 in the perfect crystal)", "N–N 3.24 → 3.31 (3.07 in the perfect crystal)", "N–N 3.25 → 3.31 (3.07 in the perfect crystal)", "N–N 3.36 → 3.27 (3.11 in the perfect crystal)", "N–N 3.37 → 3.28 (3.11 in the perfect crystal)", "N–N 3.37 → 3.36 (3.07 in the perfect crystal)"], "columns": "atom | place at x = 0, in Å from the defect's middle | move to x = 1, in Å | moments at x = 0 and 1, in μB | Bader charges likewise", "nearest_atoms": ["N1 | -0.17 -0.53 -0.40 | 0.00 -0.02 -0.01 | 0.00 0.00 | -0.91 -0.91", "Ca1 | -2.24 0.62 0.41 | 0.09 0.07 0.01 | 0.00 0.00 | 1.48 1.49", "N2 | 1.08 -0.53 -0.40 | 0.00 -0.01 0.00 | 0.00 0.00 | -0.86 -0.86", "N3 | 0.42 0.75 2.53 | -0.01 -0.04 0.07 | 0.06 0.00 | -2.37 -2.42", "Al1 | 1.92 -0.13 -2.20 | -0.01 0.01 0.01 | 0.00 0.00 | 2.47 2.47", "Al2 | 1.91 -2.12 0.56 | 0.00 0.00 0.00 | 0.00 0.00 | 2.46 2.46", "Al3 | -1.00 -2.18 0.58 | 0.00 0.00 0.00 | 0.00 0.00 | 2.45 2.45", "Al4 | -1.00 -0.14 -2.29 | 0.01 0.01 0.01 | 0.00 0.00 | 2.46 2.46", "N4 | 0.43 2.77 -0.17 | -0.03 -0.11 0.03 | 0.70 0.00 | -1.78 -2.41", "N5 | -2.65 2.72 -0.13 | 0.00 0.03 0.00 | 0.00 0.00 | -2.38 -2.38", "N6 | -2.64 0.73 2.62 | 0.00 0.00 0.01 | 0.00 0.00 | -2.40 -2.40", "Al5 | 3.86 0.94 0.65 | -0.01 0.01 -0.01 | 0.00 0.00 | 2.43 2.43", "N7 | -4.29 -0.23 -0.12 | 0.04 0.02 0.01 | 0.00 0.00 | -2.40 -2.41", "N8 | 0.47 0.84 -2.74 | 0.00 0.01 0.00 | 0.00 0.00 | -2.48 -2.49", "Al6 | -1.16 3.52 0.55 | 0.07 -0.02 -0.05 | 0.03 0.00 | 2.48 2.48", "Al7 | 2.02 3.45 0.56 | -0.10 -0.05 -0.05 | 0.03 0.00 | 2.49 2.48", "Al8 | 0.44 2.58 -2.06 | -0.01 0.01 0.11 | 0.03 0.00 | 2.49 2.48", "N9 | -1.11 3.45 2.43 | 0.00 0.00 -0.01 | 0.00 0.00 | -2.48 -2.49"]}, "curves_in_HSE06": {"columns": "x | Q in u½Å | the cell's energy in eV above its own minimum, of Ca_Al–v_Al(+1) | of Ca_Al–v_Al(0). Brackets mark a point that the curve leaves out, as one charge's electrons are changing their state there or before it, and a dash one that wasn't obtained.", "points": ["-2.16 | -3.14 | 2.590 | (5.308)", "-1.58 | -2.29 | 1.394 | 3.711", "-1.03 | -1.50 | 0.600 | 2.429", "-0.52 | -0.75 | 0.149 | 1.406", "0.00 | 0.00 | 0.000 | 0.625", "0.25 | 0.36 | 0.034 | 0.355", "0.50 | 0.73 | 0.129 | 0.159", "0.75 | 1.09 | 0.273 | 0.040", "1.00 | 1.45 | 0.447 | 0.000", "1.47 | 2.13 | 0.837 | 0.144", "1.95 | 2.83 | (1.428) | 0.605", "2.45 | 3.55 | (2.313) | 1.404", "2.96 | 4.29 | – | 2.604"]}, "host_crystal": {"primitive_cell_Å": ["3.1071 0.0000 0.0000", "-1.5536 2.6908 0.0000", "0.0000 0.0000 4.9789"], "supercell_matrix": [[-4, 0, 0], [1, -2, 2], [2, 5, 0]], "nearest_image_Å": 12.4, "means_over_directions_in_r²SCAN": {"optical_permittivity": 4.24, "static_permittivity": 8.23, "mean_longitudinal_optical_phonon_meV": 113}, "masses_of_one_band_and_valley_in_HSE06": {"electron": {"density_of_states": 0.3, "harmonic_mean": 0.3}, "hole": {"density_of_states": 1.6, "harmonic_mean": 0.64}}}, "notes_on_the_results": {"notes_with_values_in_HSE06_unless_they_name_another_method": ["The search for starts, in HSE06 or r²SCAN, met a state well under its own lowest Ca_Al–v_Al(+1), at this charge or another, in which the host had rearranged further or another defect had formed. That state wasn't taken as a start.", "In HSE06 the carrier moves to other atoms on the way to the valence band, and the curves follow it. Its first orbital might give a lower barrier.", "In DD-r²SCAN the level stops moving along the line before it reaches the valence band. An excited state, which an extended curve may follow, or other motions could still take it there, so this doesn't show that holes are captured slowly.", "In DD-r²SCAN the carrier moves to other atoms on the way to the valence band, and the curves follow it. Its first orbital might still reach the band."]}, "run_times": ["HSE06 relaxation and search for lower electronic states in our DFT code, 3 runs (159 atoms): 18 to 19 s each on one H100.", "HSE06 in our DFT code: both charges' relaxations, the points of both curves, and the searches for lower electronic states (159 atoms): 137 s on one H100.", "HSE06 relaxation of the perfect supercell, and band edges in the primitive cell, in our DFT code (160 atoms): 16 s on one H200.", "HSE06 electron–phonon couplings with the band edges in our DFT code (159 atoms): 86 s on one H100.", "DD-r²SCAN in our DFT code: both charges' relaxations, the points of both curves, and the searches for lower electronic states (159 atoms): 176 s on one H100.", "DD-r²SCAN relaxation of the perfect supercell, and band edges in the primitive cell, in our DFT code (160 atoms): 17 s on one H200.", "HISS in our DFT code: both charges' relaxations, the points of both curves, and the searches for lower electronic states (159 atoms): 198 s on one H100.", "HISS relaxation of the perfect supercell, and band edges in the primitive cell, in our DFT code (160 atoms): 34 s on one H200.", "r²SCAN in our DFT code: both charges' relaxations, the points of both curves, and the searches for lower electronic states (159 atoms): 697 s on 32 vCPUs (AMD EPYC 9755).", "r²SCAN relaxation of the perfect supercell, and band edges in the primitive cell, in our DFT code (160 atoms): 12 s on one H200."]}